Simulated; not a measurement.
{"formula": "Sm3OsO7", "space_group": "Cmcm", "property": "surface energy and band edges", "of": {"face": "(1 1 0)", "terminations": ["half a plane of O, with O at 0.17 Å beneath it as cut", "half a plane of O, with O at 1.45 Å beneath it as cut"]}, "method": {"name": "r²SCAN on a slab, with HSE06 for the band edges that are marked so", "program": "our DFT code"}, "notes": ["The cut leaves half of one plane on each side, and a face that ends in a whole plane can have very different values.", "The cut breaks 16.4 Sm–O (2.27 to 2.69 Å) and 2.1 Os–O (1.96 Å) bonds per nm², for the two new faces together.", "The slab's two sides differ, so its energy and stress are their means, and any pair of numbers is in the order of the terminations.", "The slab is bare and stoichiometric. A learned potential (PET-OMat) chose its cut and starting positions, from which r²SCAN relaxed it, with its middle held.", "The values leave out spin–orbit coupling.", "The remaining notes are on the crystal's structure and ground state.", "Sm is calculated as trivalent, with its 4f electrons held in the core, so their moment and levels are left out. Its PAW file is pslibrary's, regenerated with an added f projector that was set by agreement with VASP.", "Sm's empty 4f level may really lie below the conduction band, and narrow the gap.", "With spin–orbit coupling a gap in r²SCAN is usually too narrow, so it needn't be nearer the real one than the gap without.", "The ground state's values with spin–orbit coupling are our DFT code's without it, plus the changes that VASP finds in r²SCAN, since our DFT code can't add it with our PAW files that hold 4f electrons in the core.", "The magnetic orders were compared without spin–orbit coupling, which is strong on Os, and can change which is lowest.", "r²SCAN can choose the wrong magnetic order, or give one to a crystal that really has none."], "caution": "Some of these results are doubtful; see the notes after them.", "values": {"mean_surface_energy_J_per_m2": null, "ionisation_energy_eV": null, "electron_affinity_eV": null}, "structure": {"cell": {"a": 10.755, "b": 7.398, "c": 7.473}, "sites": [["Sm", "4a", 0, 0, 0], ["Sm", "8g", 0.2252, 0.3, 0.25], ["Os", "4b", 0, 0.5, 0], ["O", "4c", 0, 0.424, 0.25], ["O", "8g", 0.1321, 0.0251, 0.25], ["O", "16h", 0.126, 0.3114, 0.5367]], "relaxed_in": "r²SCAN", "starting_structure": "a measured one from the Crystallography Open Database", "slab": {"atoms": 88, "thickness_A": 24.4, "surface_cell": {"a": 6.53, "b": 7.47, "gamma": 90.0}}}, "ground_state": {"method": "r²SCAN", "program": "our DFT code", "energy_above_hull_meV_per_atom": 5, "magnetic_order_without_4f_moments": "antiferromagnetic"}, "notes_on_the_results": {"notes": ["The slab, or the cell that it's set against, may not have kept the crystal's state of spins and orbitals, since the slab has under a quarter of that cell's gap. So its figures are unreliable, and none is given as a value.", "The remaining notes are on the crystal's structure and ground state.", "The crystal lies 5 meV per atom above another structure of this formula, in space group Pna2_1.", "The ground state's band edges weren't searched for again with spin–orbit coupling, so its gap with that may be too wide.", "Without a U, the gap in r²SCAN of a compound with moments on an open d shell can be several times too narrow."], "on_the_method": {"known_error": "None applies, since it gives no value."}}, "run_times": {"this_property": ["The learned potential PET-OMat, first guess at the structure, which DFT may not use (44 atoms): 10 s on 4 vCPUs (Intel Xeon).", "The learned potential PET-OMat, screening and relaxations of candidate slabs, 4 runs: from 2.0 min (at most 96 atoms, 1 face) to 12 min (at most 200 atoms, 8 faces) on 16 vCPUs, summing to 25 min.", "Our DFT code, r²SCAN single point, 19 runs (spin-polarised): from 23 s (44 atoms, 24 k-points) to 9.7 min (264 atoms, 4 k-points, cell with vacuum) on 16 vCPUs, summing to 74 min.", "Our DFT code, r²SCAN single point, 2 runs (16 k-points, spin-polarised, cell with vacuum): 8.2 min (176 atoms) and 25 min (264 atoms) on 32 vCPUs (AMD EPYC).", "Our DFT code, r²SCAN relaxation in a fixed cell, 6 runs (spin-polarised, cell with vacuum): from 1.9 min (44 atoms, 9 k-points, 7 steps) to 21 min (176 atoms, 4 k-points, 8 steps) on 16 vCPUs (Intel Xeon), summing to 55 min.", "Our DFT code, r²SCAN relaxation in a fixed cell, 3 runs (spin-polarised, cell with vacuum): from 9.1 min (264 atoms, 4 k-points, 8 steps) to 32 min (264 atoms, 9 k-points, 15 steps) on 32 vCPUs, summing to 66 min.", "Our DFT code, r²SCAN single point with band energies (264 atoms, 16 k-points, bands at 14 k-points, spin-polarised, cell with vacuum): 36 min on 32 vCPUs (AMD EPYC).", "Our DFT code, r²SCAN single point with band energies, 4 runs (spin-polarised): from 46 s (44 atoms, 18 k-points, bands at 1 k-point) to 28 min (264 atoms, 4 k-points, bands at 14 k-points, cell with vacuum) on 16 vCPUs (Intel Xeon), summing to 56 min.", "Our DFT code, HSE06 single point with band energies (44 atoms, 18 k-points, bands at 5 k-points, spin-polarised): 17 min on 32 vCPUs (Intel Xeon).", "Our DFT code, HSE06 single point, out of memory (176 atoms, 4 k-points, spin-polarised, cell with vacuum): 3.3 min on 16 vCPUs (Intel Xeon).", "Our DFT code, HSE06 single point, unfinished (88 atoms, 6 k-points, spin-polarised, cell with vacuum): 5.0 h on 32 vCPUs (Intel Xeon).", "Our DFT code, HSE06 single point (44 atoms, 9 k-points, spin-polarised, cell with vacuum): 81 min on 16 vCPUs (Intel Xeon).", "Together these used 320 vCPU-hours.", "These runs were for 4 cuts of its faces together."]}}